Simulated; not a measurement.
{"series": "Scattering at the faces of Ir (fcc), with about 8 O atoms on each nm², laid at random and annealed", "what_changes": "the face", "about": "These values are gathered from the members' own records, and the series may have further members that aren't given here. A pair of members is compared in the methods that have both. The methods disagree on it if two put it in opposite orders, each by more than any stated margin, and it's otherwise too close to tell if one is within that margin. Signs are counted likewise. A percentage is null where the mean size is within the margin. Agreement between methods doesn't show that they're right.", "quantities": [{"quantity": "drift_lost", "methods_and_checks": ["Plane-wave PAW DFT in the DFT code gave the probabilities with which the face reflects each Bloch state at the Fermi level of a half-infinite crystal into each other one. Boltzmann's equation then gave what that costs a current along the face, with the crystal's own band velocities and one mean free path for all states. Nothing is fitted. Structures were relaxed in r²SCAN (with rVV10 under a sheet), in cells about 1 nm wide, but for steps and ordered layers. A learned potential first relaxed any defects and roughness, and annealed or melted any cover that was laid at random, which may have ordered. All methods share those structures. Faces and their endings were chosen by their geometry, and not by their energies. drift_lost is 0 for a face that keeps every electron's velocity along it, and 1 for a diffuse one, and it passes 1 where electrons are turned back. One minus it is the specularity that gives a thick film the same resistivity under Fuchs' boundary condition on this crystal's own Fermi surface. That isn't the one that the free-electron formula would fit, nor the share that keeps its wavevector. The added resistivity times the thickness is for one such face on a film that is much thicker than the mean free path, and doesn't depend on that path. Both are means over the current's directions in the face, unless one is named. A point defect's cross-section is the rise in drift_lost over the flat bare face's, times the area for each defect. The atoms are frozen. Left out are roughness on scales beyond the cell, any conduction by surface states or by a covering layer itself, collisions while an electron lingers at the face, and a thin film's own quantised bands. This method missed its lab check. The main method differed from 14 measured rises in resistivity of thin single-crystal films, of 6 elemental metals, by a factor of 1.8 on average (all too low), with a guessed roughness or cover and the other face diffuse. In the one magnet it was over fourfold too low. It differed from 12 measured effects of covering or roughening a face by a factor of 2.0 on average, and on differences between one metal's covers did hardly better than predicting none. Nearly all of those measurements are from one laboratory. No compound has a firm check. Earlier calculations of scattering at faces missed too. For adsorbates in eight small cells, a cutoff of 570 eV, a thicker slab and a denser self-consistent mesh each moved drift_lost by at most 1.5%, four times the summed k-points by at most 3% (but one bare face's by 7%), and a deeper and finer relaxation by at most 6%. Cells 1.5 times as wide moved it by at most 3% for four rough faces and by +13% for an oxidised one, and raised four lone adsorbates' cross-sections by 0 to 23%. A smearing of 0.2 eV can itself change a face's reflections. Quantum wave packets, in tight-binding models fitted to DFT, were run on wide unrelaxed films 4 to 10 nm thick, with a lifetime of 15 fs. Their rise over the bulk's resistivity was the following multiple of this model's for the same finite film: 1.07 to 1.4 for rough Cu(111) and Cu(100), 1.4 to 1.6 for rough Rh(111), 1.6 to 2.4 for rough Mo(100), 0.8 to 0.9 for flat Cu(111), 1.2 to 1.3 for flat Rh(111), and 1.6 to 1.9 for flat Mo(100). On flat Cu(100) they gave a rise of 2 to 4%, where this model gives under 0.5%."], "members": [{"member": "Ir(111)", "r²SCAN": 0.93, "PBEsol": 0.933, "LAK": 0.936, "PBEsol+SOC": 0.925}, {"member": "Ir(100)", "note": "Its two samples' drift_lost differs by 0.07.", "r²SCAN": 0.704, "PBEsol": 0.69, "LAK": 0.705, "PBEsol+SOC": 0.71}, {"member": "Ir(110)", "note": "Its two samples' drift_lost differs by 0.09.", "r²SCAN": 0.574, "PBEsol": 0.568, "LAK": 0.586, "PBEsol+SOC": 0.57}], "agreement": {"margin": 0.02, "all methods": {"on_each_member's_sign": {"agree": 3, "disagree": 0}, "on_each_pair's_order": {"agree": 3, "disagree": 0}}, "PBEsol against r²SCAN": {"on_each_member's_sign": {"agree": 3, "disagree": 0}, "on_each_pair's_order": {"agree": 3, "disagree": 0}, "mean_difference": -0.00567, "mean_absolute_difference_as_percent_of_the_mean_size": 1.0, "mean_absolute_difference_in_changes_between_members_as_percent_of_their_mean_size": 4.8}, "LAK against r²SCAN": {"on_each_member's_sign": {"agree": 3, "disagree": 0}, "on_each_pair's_order": {"agree": 3, "disagree": 0}, "mean_difference": 0.00633, "mean_absolute_difference_as_percent_of_the_mean_size": 0.9, "mean_absolute_difference_in_changes_between_members_as_percent_of_their_mean_size": 3.1}, "PBEsol+SOC against r²SCAN": {"on_each_member's_sign": {"agree": 3, "disagree": 0}, "on_each_pair's_order": {"agree": 3, "disagree": 0}, "mean_difference": -0.001, "mean_absolute_difference_as_percent_of_the_mean_size": 0.7, "mean_absolute_difference_in_changes_between_members_as_percent_of_their_mean_size": 3.1}}}, {"quantity": "one face's added resistivity times the film's thickness, in µΩ cm nm", "methods_and_checks": ["Plane-wave PAW DFT in the DFT code gave the probabilities with which the face reflects each Bloch state at the Fermi level of a half-infinite crystal into each other one. Boltzmann's equation then gave what that costs a current along the face, with the crystal's own band velocities and one mean free path for all states. Nothing is fitted. Structures were relaxed in r²SCAN (with rVV10 under a sheet), in cells about 1 nm wide, but for steps and ordered layers. A learned potential first relaxed any defects and roughness, and annealed or melted any cover that was laid at random, which may have ordered. All methods share those structures. Faces and their endings were chosen by their geometry, and not by their energies. drift_lost is 0 for a face that keeps every electron's velocity along it, and 1 for a diffuse one, and it passes 1 where electrons are turned back. One minus it is the specularity that gives a thick film the same resistivity under Fuchs' boundary condition on this crystal's own Fermi surface. That isn't the one that the free-electron formula would fit, nor the share that keeps its wavevector. The added resistivity times the thickness is for one such face on a film that is much thicker than the mean free path, and doesn't depend on that path. Both are means over the current's directions in the face, unless one is named. A point defect's cross-section is the rise in drift_lost over the flat bare face's, times the area for each defect. The atoms are frozen. Left out are roughness on scales beyond the cell, any conduction by surface states or by a covering layer itself, collisions while an electron lingers at the face, and a thin film's own quantised bands. This method missed its lab check. The main method differed from 14 measured rises in resistivity of thin single-crystal films, of 6 elemental metals, by a factor of 1.8 on average (all too low), with a guessed roughness or cover and the other face diffuse. In the one magnet it was over fourfold too low. It differed from 12 measured effects of covering or roughening a face by a factor of 2.0 on average, and on differences between one metal's covers did hardly better than predicting none. Nearly all of those measurements are from one laboratory. No compound has a firm check. Earlier calculations of scattering at faces missed too. For adsorbates in eight small cells, a cutoff of 570 eV, a thicker slab and a denser self-consistent mesh each moved drift_lost by at most 1.5%, four times the summed k-points by at most 3% (but one bare face's by 7%), and a deeper and finer relaxation by at most 6%. Cells 1.5 times as wide moved it by at most 3% for four rough faces and by +13% for an oxidised one, and raised four lone adsorbates' cross-sections by 0 to 23%. A smearing of 0.2 eV can itself change a face's reflections. Quantum wave packets, in tight-binding models fitted to DFT, were run on wide unrelaxed films 4 to 10 nm thick, with a lifetime of 15 fs. Their rise over the bulk's resistivity was the following multiple of this model's for the same finite film: 1.07 to 1.4 for rough Cu(111) and Cu(100), 1.4 to 1.6 for rough Rh(111), 1.6 to 2.4 for rough Mo(100), 0.8 to 0.9 for flat Cu(111), 1.2 to 1.3 for flat Rh(111), and 1.6 to 1.9 for flat Mo(100). On flat Cu(100) they gave a rise of 2 to 4%, where this model gives under 0.5%."], "members": [{"member": "Ir(111)", "r²SCAN": 5.45, "PBEsol": 5.48, "LAK": 5.54, "PBEsol+SOC": 5.77}, {"member": "Ir(100)", "note": "Its two samples' drift_lost differs by 0.07.", "r²SCAN": 5.22, "PBEsol": 5.07, "LAK": 5.29, "PBEsol+SOC": 5.46}, {"member": "Ir(110)", "note": "Its two samples' drift_lost differs by 0.09.", "r²SCAN": 4.01, "PBEsol": 3.95, "LAK": 4.15, "PBEsol+SOC": 4.19}], "agreement": {"margin": 0.3, "all methods": {"on_each_member's_sign": {"agree": 3, "disagree": 0}, "on_each_pair's_order": {"agree": 2, "disagree": 0, "too_close_to_tell": 1}}, "PBEsol against r²SCAN": {"on_each_member's_sign": {"agree": 3, "disagree": 0}, "on_each_pair's_order": {"agree": 2, "disagree": 0, "too_close_to_tell": 1}, "mean_difference": -0.06, "mean_absolute_difference_as_percent_of_the_mean_size": 1.6, "mean_absolute_difference_in_changes_between_members_as_percent_of_their_mean_size": 12.5}, "LAK against r²SCAN": {"on_each_member's_sign": {"agree": 3, "disagree": 0}, "on_each_pair's_order": {"agree": 2, "disagree": 0, "too_close_to_tell": 1}, "mean_difference": 0.1, "mean_absolute_difference_as_percent_of_the_mean_size": 2.0, "mean_absolute_difference_in_changes_between_members_as_percent_of_their_mean_size": 4.9}, "PBEsol+SOC against r²SCAN": {"on_each_member's_sign": {"agree": 3, "disagree": 0}, "on_each_pair's_order": {"agree": 2, "disagree": 0, "too_close_to_tell": 1}, "mean_difference": 0.247, "mean_absolute_difference_as_percent_of_the_mean_size": 5.0, "mean_absolute_difference_in_changes_between_members_as_percent_of_their_mean_size": 9.7}}}]}